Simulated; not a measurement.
{"formula": "Rh2PtSn4", "space_group": "R-3m", "property": "relaxed structure and formation energy", "method": {"name": "r²SCAN", "program": "our DFT code", "known_error": "On alloys and other crystals with few anions or none in our tests, it missed measured formation enthalpies by 0.05 eV per atom and volumes by 1.5% on average. Its competing phases and elements may have used any of our builds. Put on one zero, their energies agreed within 0.13 meV per atom in nine of ten, but about one magnetic run in fifty ended in another state."}, "notes": ["A learned potential took the relaxation's first steps, and DFT finished it. No distortion of lower symmetry was looked for, except any that an order of spins or orbitals brings, so the crystal may be unstable against one.", "The values with spin–orbit coupling rest on a further run, with no atom moved. All the others leave it out. In our tests on six compounds, our DFT code and VASP differed by 0.01 eV per atom on average in the coupling's effect on the formation energy.", "The hull is built from a list of measured and predicted phases of these elements, in the same method. Most of those were relaxed by a learned potential and then loosely by DFT, which in a few left the potential's cell as it was.", "In our tests the cohesive energies of 22 transition metals missed by 0.4 eV per atom on average, and a compound carries its elements' errors in proportion.", "The states at the Fermi level are averaged over about 0.1 eV.", "A label such as Sn1 counts that element's sites, in the structure's order.", "The formation energy is relative to fcc Rh, fcc Pt and grey Sn.", "Our list of phases has no other structure of this formula, so none was compared.", "r²SCAN puts grey tin, the reference for Sn, about 0.1 eV per atom too far below white tin, the metal (against the real difference in Mehl et al., arXiv:2010.07168). So a metal's formation energy can be about 0.1 eV too high for each Sn atom, as our fit to measured intermetallics also finds, with a wide scatter. That changes its energy above the hull only where elemental Sn is a competing phase."], "structure": {"cell": {"a": 4.164, "c": 28.455}, "sites": [["Rh", "6c", 0, 0, 0.0976], ["Pt", "3a", 0, 0, 0], ["Sn", "6c", 0, 0, 0.1982], ["Sn", "6c", 0, 0, 0.3811]], "relaxed_in": "r²SCAN", "before_relaxation": {"source": "a calculated one from the Alexandria database", "space_group": "R-3m", "cell": {"a": 4.198, "c": 28.757}, "sites": [["Rh", "6c", 0, 0, 0.0974], ["Pt", "3a", 0, 0, 0], ["Sn", "6c", 0, 0, 0.1986], ["Sn", "6c", 0, 0, 0.3807]]}}, "values": {"formation_energy_eV_per_atom": -0.464, "energy_above_hull_meV_per_atom": 33, "cohesive_energy_eV_per_atom": 4.69, "band_gap_eV": 0.0, "states_at_fermi_level_per_eV_per_atom": 0.36, "unenhanced_sommerfeld_coefficient_mJ_per_K2_per_mol_of_atoms": 0.84, "density_g_per_cm3": 10.21, "volume_Å3_per_atom": 20.35, "magnetic_order": "none", "formation_energy_with_spin_orbit_eV_per_atom": -0.452, "band_gap_with_spin_orbit_eV": 0.0, "states_at_fermi_level_with_spin_orbit_per_eV_per_atom": 0.36, "dimensions_of_bonding": 3, "is_polar": false, "nearest_neighbours_Å": {"Rh–Sn": 2.63, "Pt–Sn": 2.76}, "neighbours": {"Rh": "7 Sn (3 at 2.63, 3 at 2.79 and 1 at 2.86 Å) and 1 Pt at 2.78 Å", "Pt": "6 Sn at 2.76 Å and 2 Rh at 2.78 Å", "Sn1": "4 Rh (3 at 2.63 and 1 at 2.86 Å) and 3 Sn at 3.00 Å", "Sn2": "3 Pt at 2.76 Å and 3 Rh at 2.79 Å"}, "lowest_mixture_of_other_formulas": [{"formula": "RhPtSn2", "space_group": "P-3m1", "share_of_atoms": 0.571, "formation_energy_eV_per_atom": -0.565, "structure_is_by_analogy": true}, {"formula": "RhSn2", "space_group": "Fm-3m", "share_of_atoms": 0.429, "formation_energy_eV_per_atom": -0.407, "structure_is_by_analogy": true}], "energy_above_that_mixture_meV_per_atom": 33}, "notes_on_the_results": {"notes": ["The relaxed crystal is itself among the listed phases, one from Alexandria.", "No lower state came from starting with parallel or opposed spins."]}, "run_times": {"relaxation_and_ground_state": ["The learned potential PET-MAD, first guess at the structure, which DFT may not use (7 atoms): 10 s on 4 vCPUs (Intel Xeon).", "Our DFT code, r²SCAN single point, 8 runs (7 atoms): from 9 s (338 k-points, light settings) to 21 s (338 k-points, spin-polarised, light settings) on 4 vCPUs (AMD EPYC), summing to 1.9 min.", "Our DFT code, r²SCAN single point, 4 runs (14 atoms, spin-polarised, light settings): from 10 s (169 k-points) to 18 s (196 k-points) on 16 vCPUs (AMD EPYC), summing to 55 s.", "Our DFT code, r²SCAN relaxation (7 atoms, 338 k-points, 5 steps): 21 s on 4 vCPUs (AMD EPYC).", "Our DFT code, r²SCAN single point with band energies (7 atoms, 392 k-points, bands at 180 k-points): 22 s on 4 vCPUs (AMD EPYC).", "Our DFT code, r²SCAN single point with density of states (7 atoms, 121 k-points, 968-point k-mesh for the density of states): 19 s on 4 vCPUs (AMD EPYC).", "Our DFT code, r²SCAN+SOC single point with density of states (7 atoms, 121 k-points, 968-point k-mesh for the density of states): 15 s on 16 vCPUs (AMD EPYC).", "Together these used 31 vCPU-minutes."]}}